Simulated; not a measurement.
{"formula": "TlMo2O2Cl7", "space_group": "Pmmn", "property": "relaxed structure and formation energy", "method": {"name": "r²SCAN+U+rVV10 (U = 2.7 eV on Mo)", "program": "our DFT code", "known_error": "On oxides and halides with a U in our tests, it missed measured formation enthalpies by 0.03 eV per atom and volumes by 2% on average. Its competing phases and elements may have used any of our builds. Put on one zero, their energies agreed within 0.13 meV per atom in nine of ten, but about one magnetic run in fifty ended in another state."}, "notes": ["The values with spin–orbit coupling rest on a further run, with no atom moved and the spins started along c. All the others leave it out. In our tests on six compounds, our DFT code and VASP differed by 0.01 eV per atom on average in the coupling's effect on the formation energy.", "The hull is built from a list of measured and predicted phases of these elements, in the same method. Most of those were relaxed by a learned potential and then loosely by DFT, which in a few left the potential's cell as it was.", "The energies of the metals with a U, and of O₂, F₂ and Cl₂, each have a shift that is fitted to measured formation enthalpies.", "A label such as Cl1 counts that element's sites, in the structure's order.", "The formation energy is relative to hcp Tl, Mo's fitted energy, O₂'s fitted energy and Cl₂'s fitted energy.", "Its gap is called direct or indirect in the zone of the magnetic cell, which is twice as large as the crystal's primitive cell and folds its bands.", "r²SCAN+U+rVV10 can choose the wrong magnetic order, or give one to a crystal that really has none.", "A U can give moments to a compound with one d electron that really has none, as it does the metal SrVO₃, and VO₂, whose ions really pair."], "caution": "Some of these results are doubtful; see the notes after them.", "values": {"formation_energy_eV_per_atom": -1.259, "energy_above_hull_meV_per_atom": 34, "band_gap_eV": 2.32, "gap_is_direct": false, "least_direct_gap_eV": 2.33, "density_g_per_cm3": 3.89, "volume_Å3_per_atom": 24.09, "magnetic_order": "antiferromagnetic", "kind_of_order_is_decided_in_this_method": true, "net_moment_μB_per_formula_unit": 0.0, "formation_energy_with_spin_orbit_eV_per_atom": -1.242, "band_gap_with_spin_orbit_eV": 2.31, "dimensions_of_bonding": 2, "is_polar": false, "nearest_neighbours_Å": {"Mo–O": 1.65, "Mo–Cl": 2.32, "Tl–Cl": 3.29}, "neighbours": {"Tl": "12 Cl at 3.29 to 3.64 Å", "Mo": "1 O at 1.65 Å and 5 Cl (2 at 2.32, 2 at 2.51 and 1 at 2.68 Å) [MoOCl₅ octahedron, uneven bonds, angles 75 to 103°]", "O": "1 Mo at 1.65 Å", "Cl1": "2 Mo at 2.68 Å (82° apart) and 2 Tl at 3.47 Å", "Cl2": "2 Mo at 2.51 Å (89° apart) and 1 Tl at 3.56 Å", "Cl3": "1 Mo at 2.32 Å and 2 Tl at 3.29 and 3.64 Å"}, "shortest_distances_of_other_pairs_Å": {"Mo–Mo": 3.5}, "lowest_mixture_of_other_formulas": [{"formula": "TlMoCl6", "space_group": "R3", "share_of_atoms": 0.667, "formation_energy_eV_per_atom": -1.094, "structure_is_from": "our own calculations"}, {"formula": "MoO3", "space_group": "P2_1/c", "share_of_atoms": 0.222, "formation_energy_eV_per_atom": -1.882, "structure_is_from": "the Materials Project"}, {"formula": "MoCl3", "space_group": "C2/m", "share_of_atoms": 0.111, "formation_energy_eV_per_atom": -1.308, "structure_is_from": "the Materials Project"}], "energy_above_that_mixture_meV_per_atom": 34}, "structure": {"origin_choice": 2, "cell": {"a": 6.894, "b": 9.517, "c": 8.813}, "sites": [["Tl", "2a", 0.25, 0.25, 0.0502], ["Mo", "4e", 0.25, 0.5659, 0.6777], ["O", "4e", 0.25, 0.0075, 0.5076], ["Cl", "2b", 0.25, 0.75, 0.9076], ["Cl", "4f", 0.5097, 0.25, 0.3996], ["Cl", "8g", 0.0085, 0.0559, 0.8061]], "relaxed_in": "r²SCAN+U+rVV10 (U = 2.7 eV on Mo)", "before_relaxation": {"source": "a calculated one from the Materials Project", "space_group": "Pmmn", "origin_choice": 2, "cell": {"a": 7.235, "b": 9.845, "c": 9.6}, "sites": [["Tl", "2a", 0.25, 0.25, 0.0274], ["Mo", "4e", 0.25, 0.5707, 0.6885], ["O", "4e", 0.25, 0.0048, 0.5298], ["Cl", "2b", 0.25, 0.75, 0.8995], ["Cl", "4f", 0.5187, 0.25, 0.3839], ["Cl", "8g", 0.0174, 0.0488, 0.8081]]}}, "notes_on_the_results": {"notes": ["DFT reaches this structure both by itself and after a learned potential has taken the relaxation's first steps. No distortion of lower symmetry was looked for, except any that an order of spins or orbitals brings, so the crystal may be unstable against one.", "Through its 12 Cl, Tl shares faces with 4 Mo, edges with 4 Tl and 2 Mo, and corners with 2 Tl. Through its 1 O and 5 Cl, Mo shares faces with 2 Tl and 1 Mo, and an edge with 1 Tl.", "The strongest bonds, judged by their lengths, form layers, and the shortest contact between those is O–Cl at 3.07 Å.", "The MoO₃ in the mixture lies 24 meV per atom below a measured form, which is in space group Pnma (COD 9014987).", "Another structure of this formula, one from the Materials Project in space group P-1, lies 4 meV per atom below the crystal, which counts as a tie, and its volume is about 2% smaller.", "Occupations of the d shells' natural orbitals, out of 1 for each spin, with U = 2.7 eV on Mo: Mo, majority 0.98, 0.45, 0.42, 0.40, 0.38 and minority 0.42, 0.40, 0.34, 0.33, 0.17.", "The electrons with a U may settle in several states, and this is the lowest that a search found in this cell.", "A U works against bonds between atoms of Mo or W, and favours moments in their place. In our tests the U stretched the Mo–Mo pairs of four halides 0.6 to 0.7 Å beyond their measured lengths, which r²SCAN alone missed by 0.2 to 0.3. It stretched two other crystals' by 0.2, and left several as they were. In this crystal, atoms of Mo or W have moments, and their polyhedra share edges or faces. Not all such neighbours really bond. But if these do, their moments, their couplings and the gap may be false, and a form with shorter bonds may be more stable. An oxide may also seem much more stable than it is: of 36 with such moments, the U lowered the energy above the hull in 28, and by over 100 meV per atom in 11.", "The gap in r²SCAN+U+rVV10 may be too narrow, but a U on Mo or W can also open a gap in a crystal that is really a metal."]}, "run_times": {"relaxation_and_ground_state": ["Our DFT code, r²SCAN+U+rVV10 single point, 6 runs (24 atoms, 16 k-points): from 24 s (light settings) to 45 s (spin-polarised) on 4 vCPUs (AMD EPYC), summing to 3.5 min.", "Our DFT code, r²SCAN+U+rVV10 single point, 20 runs (spin-polarised): from 10 s (24 atoms, 16 k-points, light settings) to 34 s (24 atoms, 54 k-points, light settings) on 16 vCPUs, summing to 6.1 min.", "Our DFT code, r²SCAN+U+rVV10 search for the lowest filling of the orbitals, 2 runs (24 atoms, 4 k-points, spin-polarised, light settings): 1.7 to 5.9 min each on 4 vCPUs (AMD EPYC).", "Our DFT code, r²SCAN+U+rVV10 search for the lowest filling of the orbitals (48 atoms, 4 k-points, spin-polarised, light settings): 50 s on 16 vCPUs (AMD EPYC).", "Our DFT code, r²SCAN+U+rVV10 relaxation, 8 runs (spin-polarised): from 10 s (24 atoms, 12 k-points, 2 steps) to 56 s (48 atoms, 8 k-points, 10 steps) on 16 vCPUs (AMD EPYC), summing to 4.4 min.", "Our DFT code, r²SCAN+U+rVV10 single point with band energies, 3 runs (48 atoms, spin-polarised): from 39 s (8 k-points, bands at 15 k-points) to 1.9 min (36 k-points, bands at 58 k-points) on 16 vCPUs (AMD EPYC), summing to 4.3 min.", "Our DFT code, r²SCAN+U+rVV10+SOC single point with band energies (48 atoms, 8 k-points, bands at 15 k-points): 15 min on 32 vCPUs (AMD EPYC).", "Together these used 13 vCPU-hours."]}}